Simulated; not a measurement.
{"material": "amorphous Fe₈₀B₁₂Ge₈", "nominal_atomic_percent": {"B": 12.0, "Fe": 80.0, "Ge": 8.0}, "how_its_cells_were_made": "The learned potential PET-OMat-S 1.0 cooled 4 melts of about 100 atoms (starting temperature 2600 to 2900 K) at 72 to 78 K/ps, with its pressure corrected to DFT's, to 45% of their starting temperature, and then to 300 K in a few ps. VASP, in r²SCAN at one k-point, with collinear spin from a ferromagnetic start, then relaxed each glass's atoms and volume at 0 K. So fast a quench leaves more disorder than a real glass has, and the composition may really crystallise or unmix.", "cell": "Number 2 of 4. One cell's values scatter about the glass's.", "atoms_in_the_cell": {"B": 12, "Fe": 80, "Ge": 8}, "structure": {"method": "A learned potential's quench, relaxed in r²SCAN by VASP.", "cubic_cell_side_angstrom": 10.451, "positions_angstrom": {"B": [[9.61, 3.55, 2.11], [4.34, 9.01, 8.53], [7.23, 4.92, 10.17], [1.13, 0.06, 8.67], [1.06, 2.05, 4.56], [1.66, 5.08, 4.02], [9.66, 10.14, 3.12], [6.43, 7.7, 6.87], [4.83, 0.98, 2.28], [1.06, 8.46, 4.91], [2.7, 6.25, 8.02], [0.73, 7.39, 2.04]], "Fe": [[10.36, 5.64, 2.85], [4.6, 1.02, 4.39], [8.46, 0.85, 1.46], [2.11, 5.49, 1.9], [7.27, 8.17, 4.94], [2.68, 1.22, 3.0], [6.52, 5.88, 8.45], [1.21, 4.44, 8.19], [0.44, 3.92, 0.35], [2.32, 7.61, 6.31], [2.21, 7.16, 3.65], [4.45, 7.29, 7.29], [9.51, 2.13, 5.84], [5.92, 6.0, 5.84], [9.68, 1.73, 3.43], [9.07, 4.89, 9.03], [4.15, 9.63, 6.59], [3.29, 3.36, 1.28], [7.75, 9.32, 7.35], [7.7, 2.92, 2.55], [6.23, 8.33, 8.88], [2.63, 5.18, 9.97], [8.33, 6.87, 7.19], [10.12, 0.95, 9.86], [8.57, 6.17, 4.99], [4.29, 6.49, 1.48], [9.69, 0.22, 7.44], [8.52, 7.04, 9.51], [2.99, 3.35, 4.18], [8.77, 5.16, 1.05], [1.35, 9.36, 2.83], [7.99, 9.08, 2.47], [0.49, 6.37, 10.4], [6.26, 4.77, 1.77], [5.2, 2.93, 3.05], [2.71, 1.26, 5.67], [6.07, 10.2, 0.96], [8.4, 3.01, 0.2], [10.31, 8.8, 9.07], [6.9, 4.62, 4.13], [9.88, 8.09, 3.66], [2.31, 7.87, 0.88], [5.0, 3.66, 5.49], [3.77, 1.05, 0.54], [7.79, 0.94, 9.44], [3.05, 5.42, 5.81], [3.72, 9.5, 2.35], [1.81, 2.25, 9.53], [6.67, 3.18, 8.83], [0.52, 6.28, 5.34], [2.84, 9.52, 4.63], [10.25, 9.54, 1.16], [0.49, 0.08, 4.83], [5.98, 2.21, 0.71], [9.27, 7.45, 1.22], [9.41, 2.67, 8.34], [4.49, 4.84, 7.83], [7.5, 1.39, 7.14], [1.89, 10.13, 0.14], [3.17, 0.45, 8.44], [5.53, 0.41, 8.97], [9.31, 3.96, 4.28], [7.15, 2.24, 4.86], [1.5, 9.71, 6.8], [1.12, 3.8, 5.6], [4.55, 7.8, 4.85], [9.84, 8.46, 6.2], [5.11, 4.69, 10.23], [4.19, 9.14, 0.04], [6.69, 0.62, 3.15], [8.56, 10.3, 4.97], [4.26, 6.91, 9.55], [6.52, 7.0, 0.56], [5.14, 1.84, 6.98], [1.01, 1.74, 7.26], [1.04, 3.39, 2.89], [7.27, 4.0, 6.6], [2.34, 8.39, 8.7], [4.21, 2.7, 9.25], [0.44, 6.72, 7.91]], "Ge": [[3.01, 3.11, 7.1], [8.07, 9.21, 10.37], [6.26, 10.37, 5.63], [4.49, 5.39, 3.66], [5.74, 8.31, 2.71], [0.94, 1.58, 1.35], [7.76, 6.55, 2.83], [9.63, 4.69, 6.71]]}}, "density": {"method": "The volume that VASP's r²SCAN gave after the learned potential's quench.", "known_error": "Against 31 measured amorphous metals it was 3% high on average, and its root-mean-square error in a change was 9%.", "g_per_cm3": 7.53}}